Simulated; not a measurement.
{"formula": "Zr0.875Ru0.125O2", "space_group": "P2_1/c", "property": "random alloy", "of": {"alloy": "Zr1-xRuxO2", "x": 0.125}, "method": {"name": "r²SCAN on a special quasirandom cell of 48 atoms, at 0 K and without the entropy of mixing; the gap is HSE06's without spin–orbit coupling, from that cell's highest filled level to its lowest empty one", "program": "The DFT code, and icet 4.0 for the arrangement", "known_error": "In our one test on a magnet of a 4d or 5d metal HSE06's gap was about 2 eV wider than the measured one, and in 44 magnetic insulators of 3d metals it missed by 0.7 eV on average."}, "notes": ["The gap is that of one small arrangement, whose outermost levels may lie on a few atoms, so it can differ in a larger cell.", "In our tests two codes' mixing energies differed by up to 1.3 meV per atom, which here would be 0.04 eV in the interaction parameter.", "Without a U, r²SCAN's gap in a compound with moments on an open d shell can be several times too narrow, or missing.", "HSE06 can hold up the moments of an open d shell, and open a false gap in a compound that is really a metal, or make a real gap far too wide.", "r²SCAN can choose the wrong magnetic order for an end member, or give one to a crystal that really has none.", "Spin–orbit coupling is left out, though it is strong on Ru, and can change or remove the moments, and with them the order and any gap.", "The cell holds only 2 Ru atoms, so it is a rough stand-in for a random alloy.", "The distances are means over each shared site's 7 nearest atoms.", "The formation energy is relative to ω-Zr (lower in r²SCAN than its usual form), hcp Ru and O₂ molecules."], "structure": {"cell": {"a": 5.13, "b": 5.158, "c": 5.364, "beta": 98.31}, "sites": [[{"Zr": 0.875, "Ru": 0.125}, "4e", 0.2268, 0.037, 0.2948], ["O", "4e", 0.0535, 0.7472, 0.5364], ["O", "4e", 0.4339, 0.1827, 0.6426]], "relaxed_in": "r²SCAN", "starting_structure": "one between the relaxed ZrO2 and RuO2, both begun in the structure of ZrO2, which is a measured one from the Crystallography Open Database"}, "values": {"band_gap_eV": 2.21, "mixing_energy_meV_per_atom": 45.2, "interaction_parameter_eV_per_shared_site": 1.24, "formation_energy_eV_per_atom": -3.373, "net_spin_moment_μB_per_atom": 0.0, "mean_sizes_of_spin_moments_in_atomic_spheres_μB": {"Ru": 1.09}, "density_g_per_cm3": 5.89, "volume_Å3_per_atom": 11.7, "volume_above_vegards_law_percent": 0.8, "mean_nearest_neighbour_distances_Å": {"Zr–O": 2.16, "Ru–O": 2.16}}, "ground_state": {"method": "r²SCAN", "program": "dft", "energy_above_hull_meV_per_atom": 50}, "notes_on_the_results": {"notes": ["RuO2 keeps this space group, but differs much from ZrO2 in its atoms' places or its cell's shape, and the mixing energy and Vegard's law are taken from that form.", "Among measured and predicted phases the hull is of ZrO2 (P2_1/c) and RuO2 (P4_2/mnm), and lies 5 meV per atom below those end members.", "The cell's spins were started in the antiferromagnetic order that was found for RuO2. No other start was tried, so a lower state may exist, and a real alloy's spins may be disordered. The mixing energy is taken from each end member's own lowest state, which for ZrO2 has no moments.", "The structure is the supercell's average, in ZrO2's symmetry, and the atoms lie up to 0.38 Å from its sites. A learned potential took the relaxation's first steps, and DFT finished it."]}, "run_times": {"this_property": ["r²SCAN single point, 4 runs (12 atoms): from 11 s (72 k-points, spin-polarised) to 20 s (280 k-points) on 4 vCPUs, summing to 59 s.", "r²SCAN relaxation (12 atoms, 72 k-points, 5 steps): 11 s on 4 vCPUs (Intel Xeon).", "r²SCAN single point with band energies (12 atoms, 72 k-points, bands at 148 k-points): 6 s on 16 vCPUs (Intel Xeon).", "r²SCAN single point with band energies, 2 runs (12 atoms, 72 k-points): 5 s (bands at 31 k-points) and 10 s (bands at 10 k-points) on 4 vCPUs (Intel Xeon).", "The learned potential PET-MAD, first guess at the structure, which DFT may not use (12 atoms): 11 s on 4 vCPUs (AMD EPYC).", "r²SCAN relaxation, 15 runs: from 5 s (12 atoms, 120 k-points, 2 steps) to 4.9 min (48 atoms, 80 k-points, spin-polarised, 7 steps) on 16 vCPUs (AMD EPYC), summing to 9.4 min.", "r²SCAN single point, 19 runs (12 atoms): from 8 s (160 k-points, light settings) to 29 s (160 k-points, spin-polarised, light settings) on 4 vCPUs (AMD EPYC), summing to 5.3 min.", "r²SCAN single point, 27 runs: from 7 s (24 atoms, 80 k-points, spin-polarised, light settings) to 4.6 min (48 atoms, 180 k-points, spin-polarised) on 16 vCPUs (AMD EPYC), summing to 10 min.", "r²SCAN single point with band energies, 5 runs (spin-polarised): from 27 s (12 atoms, 720 k-points, bands at 15 k-points) to 6.4 min (48 atoms, 180 k-points, bands at 180 k-points) on 16 vCPUs (AMD EPYC), summing to 13 min.", "The learned potential PET-OMat, relaxations of the shaken end members, with the choice of their supercell (48 atoms): 39 s on 4 vCPUs (AMD EPYC).", "icet and the learned potential PET-OMat, search for a special quasirandom structure, and its relaxation to start DFT from (48 atoms): 55 s on 4 vCPUs (AMD EPYC).", "HSE06 single point with band energies (48 atoms, 18 k-points, bands at 2 k-points, spin-polarised): 3.1 min on 32 vCPUs (AMD EPYC).", "Together these used 11 vCPU-hours.", "Its runs, timed or not, include those on its pure end members."]}}